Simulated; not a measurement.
{"subject": "Diffusion of one Co adatom on Ta(110) with W in a quarter of its top layer", "series": ["Adatoms on Ta(110) with W in a quarter of its top layer, in which the adatom changes", "Co adatoms on Ta(110), with a solute in a quarter of its top layer, in which the solute changes"], "substrate": "The cell has Ta₆₀W₄ and one adatom, in 11.41 × 11.41 Å at 109°, and is 22.5 Å high. It was cut from the bcc crystal (a = 3.294 Å in r²SCAN+rVV10), with close-packed rows along x, and its lowest 32 atoms are held. The added element's arrangement is a chosen model, p(2×2), and wasn't compared with others, such as mixed, clustered or misfitted ones. The clean slab was relaxed in each semilocal method, also from one random shake, which found nothing lower by over 0.02 eV. No other reconstruction was tried, whatever the real face does.", "method": {"r²SCAN+rVV10": "Plane-wave PAW in the DFT code, with a cutoff of 510 eV (the middle of a smooth one), 3 × 3 k-points centred on Γ, Gaussian smearing of 0.15 eV extrapolated to zero, and a dipole correction. Spin is collinear, with a free moment. Each site and saddle is converged to 0.03 eV/Å on DFT's own forces, and each saddle's DFT curvature along its path is negative or nearly zero, unless a doubt says otherwise. Forces had an SCF tolerance of 1e-6 eV an atom, which is looser than the default. Each energy had the default, and the program's search for lower electronic states.", "PBEsol": "Converged in the same way at its own lattice constant (-0.4%), with a cutoff of 420 eV. Its points began at r²SCAN+rVV10's, and it had no search of its own for other sites or paths.", "RPBE": "Converged in the same way at its own lattice constant (+1.4%), with a cutoff of 420 eV. Its points began at r²SCAN+rVV10's, and it had no search of its own for other sites or paths.", "search": "The learned potential PET-OMat-S v1.0.0, corrected to this case's 18 r²SCAN+rVV10 points, proposed the structures. From 13 unlike places it found 2 sites and traced 5 paths between sites, and 5 exchanges with one surface atom, of which DFT followed the lowest if it came within about 0.6 eV of the hops. Every energy here is DFT's, but which sites a saddle joins, and the stability of each point in other directions, rest on that corrected potential. An exchange that DFT didn't follow can still end far below the adatom's lowest site.", "left_out": "The energies have no zero-point or thermal part, and no spin–orbit coupling. The cell is neutral, and the surface has no defects but those named."}, "known_errors": ["No measurement on a strained, capped, alloyed or partly covered metal was compared. Against 87 measured barriers on flat faces, mostly of metals, r²SCAN+rVV10's median error is 26% (0.08 eV), more often too high than too low, which misses our mark of 20%. Between cases that share an adatom or a substrate and differ by over 0.1 eV, it has the right order in 169 of 186 pairs, with a mean error of 47% of the mean difference. The measurements have errors too, and those of different laboratories sometimes differ severalfold. On the 67 that all three have, the median errors are 25% in r²SCAN+rVV10, 26% in PBEsol and 19% in RPBE.", "Against 26 measured adsorption energies of metal atoms, nearly all on metals, r²SCAN+rVV10's median error is 26% (0.53 eV; always guessing the measured median gives 15%), and it binds too strongly in 21. That misses our mark of 10%.", "A harder search from other starts, begun on another potential, was made for 24 random cases of this sort. It changed none of 31 barriers by over 0.03 eV, and 2 more had a value in only one of the searches. Rearranged structures are only met by chance, and it met one over 0.1 eV below the usual search's lowest in 1 of those cases. In one its lowest site was 1.6 eV (20%) higher.", "In 15 random cases on flat metals, two more layers with a finer k-mesh and more vacuum changed barriers by a mean of 0.01 eV (2% of their mean size) and at most 0.03 eV, and adsorption energies by a mean of 0.04 eV (1% or less of their mean size) and at most 0.14 eV. In 1 case the larger cell gave no barrier. In one more the two cells' lowest sites were unlike structures, 2.8 eV apart.", "In 11 random cases on flat metals, a wider cell changed barriers by a mean of 0.01 eV (3% of their mean size) and at most 0.07 eV, and adsorption energies by a mean of 0.04 eV (1% of their mean size) and at most 0.11 eV. In one more the two cells' lowest sites were unlike structures, 1.1 eV apart."], "meanings": "An adsorption energy is from the clean slab and the free atom, and is negative where the atom binds. A barrier for hopping is the highest saddle on the lowest route that was found from the adatom's lowest site to a copy of it, less that site's energy. A structure counts as rearranged, and not as a site, if an atom of the slab has left its place, or if the adatom lies over 2 Å below where it would touch the slab from above (by covalent radii).", "energies_eV": {"barrier for hopping, in the easiest direction": {"r²SCAN+rVV10": 0.776, "PBEsol": 0.871, "RPBE": 0.773}, "adsorption energy": {"r²SCAN+rVV10": -4.74, "PBEsol": -5.662, "RPBE": -4.421}}, "agreement_between_methods": ["The barrier for hopping spans 0.098 eV among these 3 methods, or 12% of their mean size.", "The adsorption energy spans 1.241 eV among these 3 methods, or 25% of their mean size.", "They agree on the sign of each energy that more than one of them gives."], "rates_per_second": {"about": "At 25, 100, 250 and 400 °C, for crossing one copy of that saddle from the site that its barrier counts from, by transition-state theory with no tunnelling or recrossing. Every method takes r²SCAN+rVV10's prefactors, which treat the adatom alone, on a held slab, as a quantum harmonic oscillator. The prefactors haven't been checked against measurements, and an error of 0.1 eV in a barrier changes a rate 49-fold at 25 °C and 5.6-fold at 400 °C.", "hopping, in the easiest direction": {"prefactor": "3.1e12, 3.1e12, 3.0e12, 3.0e12 (from vibrations of 2.2, 4.7 and 5.8 THz at the site, and 4.0 and 5.1 THz across the saddle)", "r²SCAN+rVV10": "2.4e-1, 1.0e2, 1.0e5, 4.7e6", "PBEsol": "5.8e-3, 5.3e0, 1.2e4, 9.1e5", "RPBE": "2.6e-1, 1.1e2, 1.1e5, 4.9e6", "fastest_over_slowest": "45, 21, 8.8, 5.4"}}, "routes_in_r²SCAN+rVV10": {"barrier for hopping, in the easiest direction": "Routes of this height span the whole plane. On the corrected potential one of them has 2 moves, of 3.2 and 2.5 Å, and advances by (1.9, -5.4) Å."}, "sites_and_saddles_in_r²SCAN+rVV10": {"lowest site": {"place": "a long bridge (the lattice's own site)", "nearest_neighbours_A": "1 W at 2.41, 1 Ta at 2.46, 2 Ta at 2.76", "height_over_the_clean_slab's_outermost_atom_A": 1.66, "most_displaced_atom_of_the_slab": "Ta, by 0.10 Å", "adatom's_Bader_charge_e": -0.49, "adatom's_Hirshfeld_moment_muB": 1.76, "cell's_moment_muB": 1.09, "change_in_the_work_function_eV": -0.22, "atoms_around_the_adatom_A": "Co 0.00 0.00 0.00; W 0.94 1.33 -1.77; Ta -1.05 -1.48 -1.66; Ta -1.89 1.23 -1.59; Ta 1.79 -1.37 -1.59; Ta -0.04 -0.05 -3.90"}, "saddle of the hop": {"energy_over_the_lowest_site_eV": 0.776, "place": "a short bridge", "nearest_neighbours_A": "2 Ta at 2.42", "height_over_the_clean_slab's_outermost_atom_A": 1.87, "most_displaced_atom_of_the_slab": "Ta, by 0.12 Å", "adatom's_Bader_charge_e": -0.39, "adatom's_Hirshfeld_moment_muB": 1.88, "cell's_moment_muB": 1.67, "change_in_the_work_function_eV": -0.29, "adatom's_rough_share_of_the_motion_along_the_path": 0.92, "atoms_around_the_adatom_A": "Co 0.00 0.00 0.00; Ta -1.47 0.04 -1.92; Ta 1.48 0.04 -1.92; Ta -0.46 -2.57 -1.78; W 0.47 2.68 -1.91; Ta -2.39 2.74 -1.85; W 2.42 -2.67 -1.98"}, "other site 1": {"energy_over_the_lowest_site_eV": 0.192, "place": "0.3 Å from a long bridge (the lattice's own site)", "nearest_neighbours_A": "2 Ta at 2.46, 1 W at 2.59", "height_over_the_clean_slab's_outermost_atom_A": 1.68, "most_displaced_atom_of_the_slab": "Ta, by 0.12 Å", "adatom's_Bader_charge_e": -0.48, "adatom's_Hirshfeld_moment_muB": 1.79, "cell's_moment_muB": 1.39, "change_in_the_work_function_eV": -0.24, "atoms_around_the_adatom_A": "Co 0.00 0.00 0.00; Ta 1.28 1.24 -1.70; Ta -0.74 -1.62 -1.70; W -1.59 1.12 -1.71; Ta 2.09 -1.48 -1.60; Ta 0.27 -0.19 -3.93"}}, "clean_surface": {"work_function_eV": {"r²SCAN+rVV10": 4.92, "PBEsol": 4.82, "RPBE": 4.59}, "top_layer's_d_band_centre_from_the_Fermi_level_eV": {"r²SCAN+rVV10": {"Ta": 1.19, "W": 0.55}}}, "free_atom": {"moment_muB": {"r²SCAN+rVV10": 3.0, "PBEsol": 3.0, "RPBE": 3.0}}, "notes_on_the_results": {"doubts": ["The methods give the adatom unlike spins at its lowest site, with 1.8 μB in r²SCAN+rVV10, 0.0 μB in PBEsol and 0.9 μB in RPBE."]}, "run_times": ["r²SCAN+rVV10 relaxation of a bulk metal in the DFT code (1 atoms): 12 s on 8 vCPUs (AMD EPYC).", "r²SCAN+rVV10 relaxation of a clean slab (64 atoms): 1,419 s on 16 vCPUs (AMD EPYC).", "search for sites and paths on the learned potential PET-OMat-S v1.0.0 (65 atoms): 309 s on 8 vCPUs (Intel Xeon).", "r²SCAN+rVV10 single points that steer the search in the DFT code, 5 runs (65 atoms): 265 to 1,077 s each on 16 vCPUs (AMD EPYC, Intel Xeon 6975P-C, Intel Xeon Platinum 8488C).", "search for sites and paths on the learned potential PET-OMat-S v1.0.0, corrected to the DFT points so far, 3 runs (65 atoms): 123 to 324 s each on 8 vCPUs (AMD EPYC).", "r²SCAN+rVV10 points that settle a minimum, and its search for lower states, in the DFT code, 2 runs (65 atoms): 1,915 to 2,539 s each on 16 vCPUs (AMD EPYC).", "convergence of a site or saddle in the DFT code, with no result as it ran out of memory: 3,729 s on 16 vCPUs (Intel Xeon).", "r²SCAN+rVV10 points that settle a saddle, and its search for lower states, in the DFT code (65 atoms): 2,808 s on 32 vCPUs (Intel Xeon).", "r²SCAN+rVV10 single point of a clean slab, with the search for lower states, in the DFT code (64 atoms): 2,700 s on 16 vCPUs (AMD EPYC).", "r²SCAN+rVV10 states of a free atom in the DFT code (1 atoms): 152 s on 8 vCPUs (AMD EPYC).", "r²SCAN+rVV10 single points for the adatom's vibrations in the DFT code, 2 runs (65 atoms): 1,446 to 2,799 s each on 16 vCPUs (AMD EPYC).", "PBEsol relaxation of a bulk metal in the DFT code (1 atoms): 8 s on 8 vCPUs (AMD EPYC).", "PBEsol relaxation of a clean slab, 2 runs (64 atoms): 67 to 487 s each on 16 vCPUs (AMD EPYC, Intel Xeon 6975P-C).", "PBEsol single point of a clean slab, with the search for lower states, in the DFT code (64 atoms): 642 s on 16 vCPUs (AMD EPYC).", "PBEsol states of a free atom in the DFT code (1 atoms): 26 s on 8 vCPUs (AMD EPYC).", "PBEsol points that settle a minimum, and its search for lower states, in the DFT code, 2 runs (65 atoms): 920 to 1,539 s each on 16 vCPUs (AMD EPYC).", "PBEsol points that settle a saddle, and its search for lower states, in the DFT code (65 atoms): 1,753 s on 16 vCPUs (Intel Xeon).", "RPBE relaxation of a bulk metal in the DFT code (1 atoms): 9 s on 8 vCPUs (AMD EPYC).", "RPBE relaxation of a clean slab, 2 runs (64 atoms): 97 to 1,109 s each on 16 vCPUs (AMD EPYC 9755, Intel Xeon).", "RPBE single point of a clean slab, with the search for lower states, in the DFT code (64 atoms): 647 s on 16 vCPUs (AMD EPYC).", "RPBE states of a free atom in the DFT code (1 atoms): 30 s on 8 vCPUs (AMD EPYC).", "RPBE points that settle a minimum, and its search for lower states, in the DFT code, 2 runs (65 atoms): 1,085 to 1,998 s each on 16 vCPUs (AMD EPYC).", "RPBE points that settle a saddle, and its search for lower states, in the DFT code (65 atoms): 983 s on 16 vCPUs (AMD EPYC)."]}